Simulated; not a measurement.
{"formula": "AgMgCrF6", "space_group": "P-31c", "property": "refractive index and optical absorption", "method": {"name": "r²SCAN+U by independent particles, moved to HSE06's gap, without excitons, local fields, phonons or spin–orbit coupling", "program": "dft", "known_error": "We have no test on magnets, and in our tests on 54 other crystals with direct gaps over 1.2 eV, it missed the refractive index measured below the gap by 3% on average."}, "notes": ["In a magnet one shift for all transitions is crude, and those within an ion's own shell, which colour many such crystals, are missing.", "The onsets share the error of HSE06's gap. In our tests on 44 magnetic insulators of 3d metals, HSE06 missed the measured gap, mostly an edge of absorption, by 0.7 eV on average, and was usually too wide.", "The remaining notes are on the crystal's structure and ground state.", "In our tests on five chlorides and bromides, the gap in r²SCAN with a U was up to 1.5 eV too narrow. We have tested no fluoride, whose gap may be several eV too narrow.", "r²SCAN+U can choose the wrong magnetic order, or give one to a crystal that really has none."], "caution": "The crystal's structure or ground state is in some doubt; see the notes after the results.", "values": {"refractive_index_at_long_wavelengths": 1.52, "electronic_permittivity": 2.3, "refractive_index_at_589_nm": 1.53, "refractive_index_at_589_nm_by_polarisation": {"across c": 1.53, "along c": 1.52}, "birefringence_at_long_wavelengths": 0.013, "birefringence_at_589_nm": 0.012, "abbe_number": 52, "onset_of_direct_absorption_at_1_per_μm_eV": 5.03, "onset_above_band_gap_eV": 0.04, "onset_of_direct_absorption_at_10_per_μm_eV": 5.13, "direct_absorption_at_589_nm_per_μm": 0, "efficiency_of_an_ideal_solar_cell_0.5_μm_thick_by_direct_absorption_percent": 0.0}, "structure": {"cell": {"a": 5.214, "c": 10.305}, "sites": [["Ag", "2b", 0, 0, 0], ["Mg", "2c", "1/3", "2/3", 0.25], ["Cr", "2d", "2/3", "1/3", 0.25], ["F", "12i", 0.0106, 0.3743, 0.6487]], "relaxed_in": "r²SCAN+U (U = 1 eV on Cr)", "starting_structure": "a calculated one from the Alexandria database"}, "ground_state": {"method": "r²SCAN+U", "program": "dft", "energy_above_hull_meV_per_atom": 32, "magnetic_order": "ferromagnetic", "kind_of_order_is_decided_in_this_method": false}, "notes_on_the_results": {"notes": ["Every transition is moved up by 1.70 eV, which makes the least direct gap 5.03 eV, as in HSE06. The band gap in HSE06 is 4.99 eV, and without phonons nothing is absorbed between the two.", "The transition across r²SCAN+U's least direct gap, at M, is forbidden or nearly so: its Kane energy 2|p|²/m is under 0.01 eV. No transition at that point up to 3.0 eV higher has a mean Kane energy of 1 eV. But absorption is strong just above that gap, so the transition across the least direct gap doesn't describe the edge.", "Up to 12 eV, the mean ε₂, smoothed, has peaks of 0.93 at 5.2 eV, 0.68 at 6.1 eV, 0.54 at 6.8 eV and 3.3 at 9.9 eV.", "The remaining notes are on the crystal's structure and ground state.", "The magnetic order is undecided, since the lowest states are too close to rank with confidence.", "The gap depends on the order: in r²SCAN+U and on the same k-points, another state, with opposed spins and no net moment, has a gap that is 0.12 eV wider."]}, "run_times": {"this_property": ["HSE06 single point with band energies (18 atoms, 32 k-points, bands at 2 k-points, spin-polarised): 54 s on 16 vCPUs (AMD EPYC).", "r²SCAN+U single point with independent-particle optics, 2 runs (18 atoms, 196 k-points, spin-polarised): 29 s (1 k-point for the optics, 39 empty bands) and 5.7 min (63 empty bands) on 16 vCPUs (AMD EPYC).", "Together these used 1.9 vCPU-hours."]}}